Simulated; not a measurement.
{"series": "the step H in the O vacancy + H on a nearby anion → the vacancy + H₂, in a cell of charge +2, at the O vacancy of amorphous SiO₂ in a stack of monoclinic HfO₂(001) on amorphous SiO₂, by its depth at interface 1, monoclinic HfO₂(001) under amorphous SiO₂", "what_changes": "its depth, and with it the local bonds and strain, which differ from site to site", "about": "These values are gathered from the members' own records, and the series may have further members that aren't given here. A pair of members is compared in the methods that have both. The methods disagree on it if two put it in opposite orders, each by more than any stated margin, and it's otherwise too close to tell if one is within that margin. Signs are counted likewise. A percentage is null where the mean size is within the margin. Agreement between methods doesn't show that they're right.", "quantities": [{"quantity": "the barrier from the start, in eV", "methods_and_checks": ["Plane-wave PAW DFT, with waves that fade out about a cutoff of 510 eV and end at 561, the one k-point (¼, ¼, ¼) and 0.01 eV of Gaussian smearing. A learned potential proposed each route, and r²SCAN and HSE06 each relaxed its ends and its elastic band, unless a member's note says otherwise. The other hybrids are single points on HSE06's path, and the other functionals on r²SCAN's. Each member has its own lowest route, so the partner atoms can differ, as well as what the series changes. A route has a start and an end. Each is this route's own local minimum, with the reactants or the products side by side, and their lowest form can lie well under it. Against 10 measured activation energies of H₂'s reaction with dangling bonds and of the H's loss, with zero-point terms, HSE06 was 0.35 eV off on average (16% of their size). That missed our marks, but beat predicting no change between like cases. The others' mean misses were: HISS 0.36 eV (17%), r²SCAN 0.39 eV (18%). At the Si and Ge of a channel, its barriers counted from H₂ in the gas were on average 0.33 eV too low (21%), and its energies to free an H atom 0.48 eV too high (18%). Some of the measured barriers count from H₂ dissolved in the oxide, which could move that first error by 0.1 eV (6%) either way. Those are all in Si, SiGe, SiC or SiO₂, and no other material's, passivant's or step's energy was checked."], "members": [{"member": "at a depth of -0.2 Å (O227, which was bonded to two Hf and one Si)", "note": "In HSE06 and r²SCAN the step between the relaxed ends differs from its name, as Si161–O249 also breaks. In HSE06 and r²SCAN an atom over 5 Å away moves by over 0.4 Å between the ends, so the energies may include a change in the stack itself. In HSE06 the path passes a well of at least 0.39 eV, so it is more than one step, and only one of its tops was climbed. In r²SCAN the path passes a well of at least 0.60 eV, so it is more than one step, and only one of its tops was climbed. The two paths differ in whether Hf36–O117 and Hf45–O146 change, so some of the functionals' spread may come from that.", "HSE06": 2.52, "HISS": 2.74, "r²SCAN": 2.4}, {"member": "at a depth of 0.6 Å (O266, which was bonded to one Hf and one Si)", "HSE06": 0.58, "HISS": 0.56, "r²SCAN": 0.58}], "agreement": {"margin": 0.05, "all methods": {"on_each_member's_sign": {"agree": 2, "disagree": 0}, "on_each_pair's_order": {"agree": 1, "disagree": 0}}, "HISS against HSE06": {"on_each_member's_sign": {"agree": 2, "disagree": 0}, "on_each_pair's_order": {"agree": 1, "disagree": 0}, "mean_difference": 0.1, "mean_absolute_difference_as_percent_of_the_mean_size": 7.7, "mean_absolute_difference_in_changes_between_members_as_percent_of_their_mean_size": 12.4}, "r²SCAN against HSE06": {"on_each_member's_sign": {"agree": 2, "disagree": 0}, "on_each_pair's_order": {"agree": 1, "disagree": 0}, "mean_difference": -0.06, "mean_absolute_difference_as_percent_of_the_mean_size": 3.9, "mean_absolute_difference_in_changes_between_members_as_percent_of_their_mean_size": 6.2}}}, {"quantity": "the reverse barrier, in eV", "methods_and_checks": ["Plane-wave PAW DFT, with waves that fade out about a cutoff of 510 eV and end at 561, the one k-point (¼, ¼, ¼) and 0.01 eV of Gaussian smearing. A learned potential proposed each route, and r²SCAN and HSE06 each relaxed its ends and its elastic band, unless a member's note says otherwise. The other hybrids are single points on HSE06's path, and the other functionals on r²SCAN's. Each member has its own lowest route, so the partner atoms can differ, as well as what the series changes. A route has a start and an end. Each is this route's own local minimum, with the reactants or the products side by side, and their lowest form can lie well under it. Against 10 measured activation energies of H₂'s reaction with dangling bonds and of the H's loss, with zero-point terms, HSE06 was 0.35 eV off on average (16% of their size). That missed our marks, but beat predicting no change between like cases. The others' mean misses were: HISS 0.36 eV (17%), r²SCAN 0.39 eV (18%). At the Si and Ge of a channel, its barriers counted from H₂ in the gas were on average 0.33 eV too low (21%), and its energies to free an H atom 0.48 eV too high (18%). Some of the measured barriers count from H₂ dissolved in the oxide, which could move that first error by 0.1 eV (6%) either way. Those are all in Si, SiGe, SiC or SiO₂, and no other material's, passivant's or step's energy was checked."], "members": [{"member": "at a depth of -0.2 Å (O227, which was bonded to two Hf and one Si)", "note": "In HSE06 and r²SCAN the step between the relaxed ends differs from its name, as Si161–O249 also breaks. In HSE06 and r²SCAN an atom over 5 Å away moves by over 0.4 Å between the ends, so the energies may include a change in the stack itself. In HSE06 the path passes a well of at least 0.39 eV, so it is more than one step, and only one of its tops was climbed. In r²SCAN the path passes a well of at least 0.60 eV, so it is more than one step, and only one of its tops was climbed. The two paths differ in whether Hf36–O117 and Hf45–O146 change, so some of the functionals' spread may come from that."}, {"member": "at a depth of 0.6 Å (O266, which was bonded to one Hf and one Si)", "HSE06": 1.28, "HISS": 1.34, "r²SCAN": 1.34}]}, {"quantity": "the reaction energy, in eV", "methods_and_checks": ["Plane-wave PAW DFT, with waves that fade out about a cutoff of 510 eV and end at 561, the one k-point (¼, ¼, ¼) and 0.01 eV of Gaussian smearing. A learned potential proposed each route, and r²SCAN and HSE06 each relaxed its ends and its elastic band, unless a member's note says otherwise. The other hybrids are single points on HSE06's path, and the other functionals on r²SCAN's. Each member has its own lowest route, so the partner atoms can differ, as well as what the series changes. A route has a start and an end. Each is this route's own local minimum, with the reactants or the products side by side, and their lowest form can lie well under it. Against 10 measured activation energies of H₂'s reaction with dangling bonds and of the H's loss, with zero-point terms, HSE06 was 0.35 eV off on average (16% of their size). That missed our marks, but beat predicting no change between like cases. The others' mean misses were: HISS 0.36 eV (17%), r²SCAN 0.39 eV (18%). At the Si and Ge of a channel, its barriers counted from H₂ in the gas were on average 0.33 eV too low (21%), and its energies to free an H atom 0.48 eV too high (18%). Some of the measured barriers count from H₂ dissolved in the oxide, which could move that first error by 0.1 eV (6%) either way. Those are all in Si, SiGe, SiC or SiO₂, and no other material's, passivant's or step's energy was checked."], "members": [{"member": "at a depth of -0.2 Å (O227, which was bonded to two Hf and one Si)", "note": "In HSE06 and r²SCAN the step between the relaxed ends differs from its name, as Si161–O249 also breaks. In HSE06 and r²SCAN an atom over 5 Å away moves by over 0.4 Å between the ends, so the energies may include a change in the stack itself. In HSE06 the path passes a well of at least 0.39 eV, so it is more than one step, and only one of its tops was climbed. In r²SCAN the path passes a well of at least 0.60 eV, so it is more than one step, and only one of its tops was climbed. The two paths differ in whether Hf36–O117 and Hf45–O146 change, so some of the functionals' spread may come from that."}, {"member": "at a depth of 0.6 Å (O266, which was bonded to one Hf and one Si)", "HSE06": -0.71, "HISS": -0.78, "r²SCAN": -0.76}]}]}